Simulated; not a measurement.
{"formula": "ZrTi3Nb", "space_group": "C2/m", "property": "Bader charges", "method": {"name": "r²SCAN, with Bader's analysis of the density", "program": "our DFT code", "known_error": "In our tests on over 100 crystals, our DFT code's and VASP's mean charges of an element differed by 0.01 e in the median, and by about 0.3 e at most, in perchlorates, where our DFT code's match a calculation with all the electrons."}, "notes": ["Sites are numbered by element in the order of the structure's list, and are given only where an element's atoms differ by 0.05 e or more.", "A Bader charge is not an oxidation state: in a salt it's usually smaller, and in an alloy it also counts how the atoms share the space.", "Our own script averages the atoms' charges, and gives any maximum of the density on a bond between two like atoms of a non-metal or metalloid to those atoms.", "Electrons between the atoms, as in an electride, count as an atom's unless the density has a maximum there."], "caution": "The crystal's structure or ground state is in some doubt; see the notes after the results.", "structure": {"cell": {"a": 17.353, "b": 3.396, "c": 6.518, "beta": 102.82}, "sites": [["Zr", "4i", 0.1913, 0, 0.3361], ["Ti", "4i", 0.0073, 0, 0.2302], ["Ti", "4i", 0.1983, 0, 0.8405], ["Ti", "4i", 0.4116, 0, 0.4367], ["Nb", "4i", 0.4003, 0, 0.9969]], "relaxed_in": "r²SCAN", "starting_structure": "a calculated one from the Alexandria database"}, "values": {"mean_charges_e": {"Zr": 0.19, "Ti": 0.39, "Nb": -1.35}, "charges_of_unlike_sites_e": {"Ti1": 0.56, "Ti2": 0.39, "Ti3": 0.21}, "mean_basin_volumes_Å3": {"Zr": 21.1, "Ti": 15.7, "Nb": 25.4}}, "ground_state": {"method": "r²SCAN", "program": "our DFT code", "energy_above_hull_meV_per_atom": 97, "magnetic_order": "antiferromagnetic", "kind_of_order_is_decided_in_this_method": false}, "notes_on_the_results": {"notes": ["The remaining notes are on the crystal's structure and ground state.", "The magnetic order is undecided, since the lowest states are too close to rank with confidence. DFT often gives a metal weak moments that the real one lacks, so this one's may not be real.", "In its magnetic order, a distortion strains the crystal by up to 0.5% and shifts atoms by up to 0.01 Å, which is averaged out in the structure that is given."]}, "run_times": {"this_property": ["Our DFT code, r²SCAN single point with Bader charges (20 atoms, 280 k-points, spin-polarised): 5.7 min on 16 vCPUs (Intel Xeon)."]}}